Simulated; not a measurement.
{"formula": "LiZnP", "space_group": "F-43m", "property": "effective masses", "method": {"name": "r²SCAN without spin–orbit coupling or phonons, as the bare bands' conductivity masses, averaged over each edge's carriers at 300 K", "program": "The DFT code and BoltzTraP2 26.3.1", "known_error": "In our tests against HSE06 with spin–orbit coupling, r²SCAN's mean masses were 8% off for the electrons of 12 semiconductors and 13% off for the holes of nine, which were mostly too light."}, "notes": ["The distance to the next band is the least at one k-point, among the states within 0.1 eV of the edge.", "The remaining notes are on the crystal's structure and ground state.", "The gap in r²SCAN is typically 20 to 30% too narrow, by our tests."], "caution": "The crystal's structure or ground state is in some doubt; see the notes after the results.", "structure": {"cell": {"a": 5.705}, "sites": [["Li", "4a", 0, 0, 0], ["Zn", "4b", 0.5, 0.5, 0.5], ["P", "4c", 0.25, 0.25, 0.25]], "relaxed_in": "r²SCAN", "starting_structure": "a measured one from the Crystallography Open Database"}, "values": {"electron_mass_mₑ": 0.33, "electron_density_of_states_mass_mₑ": 0.73, "effective_density_of_conduction_states_at_300_K_per_cm3": 1.6e+19, "conduction_bottom_at": "X", "distance_to_the_next_conduction_band_eV": 1.12, "hole_mass_mₑ": 0.38, "hole_density_of_states_mass_mₑ": 1.4, "effective_density_of_valence_states_at_300_K_per_cm3": 4e+19, "valence_top_at": "Γ", "distance_to_the_next_valence_band_eV": 0.0}, "ground_state": {"method": "r²SCAN", "program": "dft", "energy_above_hull_meV_per_atom": 0, "magnetic_order": "none"}, "notes_on_the_results": {"notes": ["Three bands meet at the valence top.", "The remaining notes are on the crystal's structure and ground state.", "Learned potentials relaxed some other structures of this formula and put them higher, and DFT didn't calculate them, so one may still be lower."]}, "run_times": {"this_property": ["r²SCAN single point with band energies, 6 runs (3 atoms, 6×6×6 k-mesh): from 4 s (bands at 244 k-points) to 7 s (bands at 320 k-points) on 4 vCPUs (AMD EPYC), summing to 33 s.", "BoltzTraP2, band interpolation and Boltzmann transport (3 atoms, 4 bands, 537 irreducible k-points): 48 s on 4 vCPUs (AMD EPYC).", "Together these used 5.4 vCPU-minutes."]}}